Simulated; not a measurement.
{"formula": "SrGa2P2", "space_group": "R-3m", "property": "spin–orbit splittings at the band edges", "method": {"name": "r²SCAN with spin–orbit coupling", "program": "dft", "known_error": "In our tests on 11 semiconductors with no atom heavier than tellurium, r²SCAN's split-off energies were typically 5% under the measured ones (in Carrier and Wei, arXiv:cond-mat/0403409), while its gaps are usually too narrow, and its spin splittings have had only one test against measurement (Sakano et al., arXiv:1205.3005)."}, "notes": ["The bands, and so the gap, were made self-consistent with spin–orbit coupling, with no atom moved.", "The crystal has an inversion, which with time reversal keeps every level twofold, so no band's spins are split.", "Coordinates of k are in the reciprocal axes of the conventional cell."], "caution": "The crystal's structure or ground state is in some doubt; see the notes after the results.", "values": {"r²SCAN_gap_without_the_coupling_eV": 0.3, "r²SCAN_gap_with_the_coupling_eV": 0.3, "valence_top_at": "zone-boundary point k = (0, 0, 1.5)", "conduction_bottom_at": "zone-boundary point k = (0, 0.5, 1)", "valence_spin_splitting_meV": 0, "valence_spin_splitting_coefficient_α_eV_Å": 0, "conduction_spin_splitting_meV": 0, "conduction_spin_splitting_coefficient_α_eV_Å": 0}, "structure": {"cell": {"a": 3.919, "c": 25.236}, "sites": [["Sr", "3a", 0, 0, 0], ["Ga", "6c", 0, 0, 0.4518], ["P", "6c", 0, 0, 0.2523]], "relaxed_in": "r²SCAN", "starting_structure": "a calculated one, made by putting other elements into a structure from the Materials Project or the Crystallography Open Database and relaxing it with the learned potential PET-OMat"}, "ground_state": {"method": "r²SCAN", "program": "dft", "energy_above_hull_meV_per_atom": 12, "magnetic_order": "none"}, "notes_on_the_results": {"notes": ["Without the coupling, neither edge is a threefold level that lies clear of the other bands, so no split-off energy is given.", "The remaining notes are on the crystal's structure and ground state.", "The crystal lies 12 meV per atom above another structure of this formula, one built by analogy with a form of SrGa₂As₂, in space group P2/m.", "In r²SCAN, a gap as narrow as this crystal's is often half the real one, or less."]}, "run_times": {"this_property": ["r²SCAN+SOC single point with band energies (5 atoms, 196 k-points, with a search for the band edges over many further k-points): 5 s on 16 vCPUs (AMD EPYC)."]}}